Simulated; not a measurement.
{"formula": "ErCuS2", "space_group": "Pnma", "property": "elastic stiffness", "method": {"name": "r²SCAN, from the stresses under strains of about 1% with the atoms relaxed, at 0 K", "program": "our DFT code", "known_error": "In our tests of r²SCAN on semiconductors and insulators without moments, the bulk modulus was typically 6% from the measured one (167 crystals), and the shear modulus 4%, mostly too high (57)."}, "notes": ["The constants are the independent ones, in Voigt's notation, with x along a and y in the plane of a and b.", "The first three moduli are a polycrystal's, as Hill's means of Reuss's and Voigt's bounds, and they give the sound speeds and the Debye temperature. The hydrostatic bulk modulus is a single crystal's, in the limit of zero pressure. The minimum conductivity is Cahill's estimate of what vibrations alone would carry in the same solid fully disordered, at high temperature, and isn't the crystal's.", "An elastically stable crystal can still have unstable vibrations.", "With 4f held in the core, any softening from those electrons' order or their response to a strain is left out. In our tests on 19 such crystals of trivalent lanthanides, eight of them elements, the bulk modulus was typically 4% from the measured one.", "The remaining notes are on the crystal's structure and ground state.", "Er is calculated as trivalent, with its 4f electrons held in the core, so their moment and levels are left out. Its PAW file is pslibrary's, regenerated with an added f projector that was set by agreement with VASP.", "r²SCAN puts Cu's and Ag's filled d levels too high, so such a compound's gap is typically 0.6 to 1.1 eV too narrow, and can close."], "structure": {"cell": {"a": 13.278, "b": 3.911, "c": 6.214}, "sites": [["Er", "4c", 0.1341, 0.25, 0.0003], ["Cu", "4c", 0.4556, 0.25, 0.1215], ["S", "4c", 0.2956, 0.25, 0.2595], ["S", "4c", 0.4603, 0.25, 0.744]], "relaxed_in": "r²SCAN", "starting_structure": "a measured one from the Crystallography Open Database"}, "values": {"bulk_modulus_GPa": 80.6, "shear_modulus_GPa": 35.1, "young_modulus_GPa": 91.9, "poisson_ratio": 0.31, "elastically_stable": true, "elastic_constants_GPa": {"C11": 118, "C12": 49.0, "C13": 63.6, "C22": 141, "C23": 51.2, "C33": 142, "C44": 27.0, "C55": 46.1, "C66": 28.1}, "density_g_per_cm3": 6.07, "hydrostatic_bulk_modulus_GPa": 80.3, "bulk_modulus_bounds_GPa": [80.3, 80.9], "shear_modulus_bounds_GPa": [34.1, 36.0], "universal_anisotropy_index": 0.29, "bulk_over_shear_modulus": 2.3, "young_moduli_along_x_y_z_GPa": [83.6, 115, 103], "linear_compressibilities_along_x_y_z_per_TPa": [4.98, 4.16, 3.31], "longitudinal_sound_speed_km_per_s": 4.58, "transverse_sound_speed_km_per_s": 2.4, "mean_sound_speed_km_per_s": 2.69, "debye_temperature_K": 294, "minimum_lattice_thermal_conductivity_W_per_m_K": 0.7}, "measured": ["Measured on CuErS2 (orthorhombic CuErS2 type, P212121): density 6 g/cm³ (X-ray density)."], "ground_state": {"method": "r²SCAN", "program": "our DFT code", "energy_above_hull_meV_per_atom": 0, "magnetic_order_without_4f_moments": "none"}, "run_times": {"this_property": ["Our DFT code, r²SCAN relaxation in a fixed cell for the elastic constants, 7 runs (16 atoms, 64 k-points): from 9 s (2 steps) to 26 s (5 steps) on 16 vCPUs (AMD EPYC), summing to 2.4 min."]}}